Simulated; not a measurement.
{"step": "cyclo[CH(SiCl)CHCHCHCH]* → (Cp)* + SiCl*", "abbreviations": {"Cp": "cyclopentadienyl, C5H5"}, "face": "tetragonal MoSi₂(112)", "about": "Part of a network of reactions for the thermal atomic layer deposition of MoSi2 on itself. The slab was cut from the crystal at rev-vdW-DF2's lattice (a = 3.215, c = 7.867 Å), and is 8.3 Å thick, with its lowest 57% of atoms held and Si outermost. In rev-vdW-DF2 it had the lowest surface energy of 19 endings of 9 low-index faces that aren't polar, each in its smallest cell, at chemical potentials midway between those of the film's equilibria with its two neighbouring solids. In rev-vdW-DF2's tests of this slab with Cl, CO and an adatom, a finer k-mesh than the energies' moved an energy of adsorption by up to 0.02 eV (1.8%), a wider cell (where the site was the same) by 0.03 eV (2.3%), and more held layers by 0.09 eV (7.4%), where the percentages are of those energies' mean size. Its outer atoms shift off their symmetric places, in patterns that lie within 0.02 eV a cell of one another. The film is taken to be this form of the crystal, though it may grow in another, or be amorphous.", "method": "Plane-wave PAW DFT in our DFT code. rev-vdW-DF2 made the structures and vibrations, from starts that learned potentials proposed, and r²SCAN+rVV10, optB88-vdW and RPBE are single points on those structures. optB88-vdW is close kin to rev-vdW-DF2, so their agreement shows little, and RPBE has no dispersion, so it binds large fragments too weakly. A star marks what is adsorbed. Each fragment is alone in its cell on a clean face, where a film that grows is crowded and rough. Energies are electronic, with no zero-point energy unless they say so. The slab is Mo24Si60, with its lowest 48 atoms held, in a cell of 1.24 nm² by 25 Å, with a dipole correction. Its k-mesh is 2×2 shifted for structures and 3×3 for energies, which are extrapolated from a Gaussian smearing of 0.2 eV. Each energy had a search for lower electronic states. rev-vdW-DF2's also tested for a magnet, and the other methods have spin only where it found one. Wavenumbers are with the slab held still, so by the reduced mass the stretch of a bond to one of its atoms is too low, by up to about half where that atom is much the lighter. Reactants and products are each at their lowest found, and apart, from runs that aren't among those timed here. Atoms count as bonded within 1.22 times the sum of their covalent radii plus 0.1 Å, and hollows of different stacking aren't told apart.", "search": "The learned potential PET-MAD began 18 scans and 40 guesses with the bonds half made, and refined the lowest, which it also tried at 24 other places. Another learned potential climbed from 32 copies of the lowest tops. DFT tried 3 of the lowest paths, and a lower one may exist. Moves between sites and conformers are taken to be faster than the step. One calculator jumped between all these structures, which is the likely cause of any warning on its trajectory's energy.", "known_errors": ["Against 15 barriers of small molecules on Ru, Rh, Ir and NiAl, derived from measurements (three are those of functionals that match molecular beams, one of them RPBE), the mean absolute error was 0.41 eV (46% of the mean size) in rev-vdW-DF2, 0.50 (55%) in r²SCAN+rVV10, 0.35 (39%) in optB88-vdW and 0.16 (18%) in RPBE. On average rev-vdW-DF2 put the 7 from the gas 0.56 eV (77%) too low, the 5 splittings on the surface 0.29 eV (31%) too low and the 3 recombinations 0.28 eV (22%) too high. In rev-vdW-DF2, 29 differences between them of over 0.2 eV (0.87 on average) were 58% off, and 86% had the right sign. So rev-vdW-DF2 missed our pass mark (0.2 eV and 25%, with differences under 50% off and 85% right in sign). RPBE met it. Trends between faces are barely tested. No measured case had a halogen, a precursor or a large ligand, or was on Mo or a silicide.", "A random 162 steps were searched again on PET-MAD alone, about three times as hard and from another seed. In rev-vdW-DF2 its top was over 0.1 eV lower (about 14% of a typical barrier) in 24, and that much higher in 11. Only 10 of the lower ones were converged saddles that lead to the products, and those were at most 0.5 eV lower.", "As a test of the program alone, VASP made r²SCAN+rVV10 single points on the same structures for 1099 steps of smaller fragments without spin. Its barriers differed from our DFT code's by a mean 0.004 eV (0.6% of their mean size), and by at most 0.03."], "outcome": "The top is a saddle that was converged on DFT's forces, with a negative curvature along its mode. DFT relaxations from its two sides gave the structures before and after it. Those could stop at 0.05 eV/Å, so either may be a shelf and no true minimum.", "top_above_the_reactants_eV": {"rev-vdW-DF2": 0.84, "r²SCAN+rVV10": 0.92, "optB88-vdW": 0.86, "RPBE": 0.75, "range": "0.17 eV, 20% of their mean size (0.08 eV without RPBE)"}, "reaction_energy_eV": {"rev-vdW-DF2": 0.42, "r²SCAN+rVV10": 0.35, "optB88-vdW": 0.46, "RPBE": 0.14, "range": "0.32 eV, 93% of their mean size (0.11 eV without RPBE)", "signs": "agree"}, "rates": {"about": "By transition-state theory, at kT/h over the highest in free energy of the top and the two sides, with no tunnelling, diffusion or count of equivalent paths. Where two fragments meet, a constant is per site, and is to be multiplied by both coverages. The adsorbate's atoms vibrate harmonically on a rigid slab, with imaginary modes and those under 50 cm⁻¹ raised to that, which understates the entropy of what is loosely bound.", "°C": [200, 300, 400], "forward": {"rev-vdW-DF2_zero_point_change_to_the_top_eV": -0.07, "rev-vdW-DF2_prefactor_over_the_top_at_300_°C_per_s": "3.7e+13", "log10_rate_constant_per_s": {"rev-vdW-DF2": [5.2, 6.8, 7.9], "r²SCAN+rVV10": [4.4, 6.1, 7.3], "optB88-vdW": [5.0, 6.6, 7.7], "RPBE": [6.2, 7.6, 8.5], "range": [1.8, 1.5, 1.2], "range_without_RPBE": [0.8, 0.7, 0.6]}}, "backward": {"rev-vdW-DF2_zero_point_change_to_the_top_eV": -0.05, "rev-vdW-DF2_prefactor_over_the_top_at_300_°C_per_s": "3.9e+12", "log10_rate_constant_per_s": {"rev-vdW-DF2": [8.7, 9.4, 9.9], "r²SCAN+rVV10": [7.1, 8.0, 8.8], "optB88-vdW": [8.8, 9.5, 10.0], "RPBE": [6.7, 7.7, 8.5], "range": [2.1, 1.8, 1.5], "range_without_RPBE": [1.7, 1.5, 1.2]}}}, "in_rev-vdW-DF2": {"apart": {"cyclo[CH(SiCl)CHCHCHCH]*": "Si to 1 Mo and 2 Si; C to 1 Si (×4)", "(Cp)*": "C to 1 Si (×3)", "SiCl*": "Si to 1 Mo and 4 Si"}, "along_the_path": {"before": {"eV_against_the_top_on_the_structures_mesh": -0.53, "parting_Si2–C3_Å": 1.95, "bonded": "Si to 1 Mo and 2 Si; C to 1 Si (×2)"}, "top": {"eV_against_the_top_on_the_structures_mesh": 0.0, "parting_Si2–C3_Å": 2.31, "bonded": "Si to 1 Mo and 2 Si; C to 1 Si (×3)"}, "after": {"eV_against_the_top_on_the_structures_mesh": -0.61, "parting_Si2–C3_Å": 3.47, "bonded": "Si to 1 Mo and 2 Si; C to 1 Si (×3)"}}, "at_the_top": {"bonds_to_the_slab_Å": {"Si2–Si(s)": [2.34, 2.9], "Si2–Mo(s)": [2.47], "C5–Si(s)": [1.99], "C7–Si(s)": [1.96], "C9–Si(s)": [2.06]}, "own_bonds_Å": {"Cl1–Si2": 2.14, "Si2–C3": 2.31, "C3–C5": 1.52, "C5–C7": 1.56, "C7–C9": 1.54, "C3–C11": 1.4, "C9–C11": 1.46}, "bader_charge_e": -1.57, "bader_charges_e": {"Cl1": -0.75, "Si2": 0.74, "C3": -0.23, "C5": -0.54, "C7": -0.55, "C9": -0.46, "C11": -0.02}, "work_function_eV": {"clean": 4.58, "with_it": 4.19}, "d_band_centre_of_the_bonded_atoms_when_clean_eV": -0.28, "largest_move_of_a_slab_atom_Å": 0.41, "wavenumbers_cm-1": "222i 62 89 116 157 225 235 250 289 354 395 455 560 605 650 722 790 796 866 880 914 977 982 1015 1022 1065 1143 1200 1213 1284 1397 2914 2936 2967 3004 3082", "structure_Å": "Cl1 0.00 0.00 2.69; Si2 1.36 -0.87 1.28; C3 1.35 -2.91 2.36; H4 1.36 -2.25 3.23; C5 0.06 -3.53 1.86; H6 -0.76 -3.46 2.59; C7 0.44 -5.00 1.52; H8 -0.19 -5.74 2.05; C9 1.94 -5.17 1.82; H10 2.19 -5.95 2.57; C11 2.38 -3.86 2.27; H12 3.40 -3.66 2.62; Mo(s) 1.06 -1.25 -1.14; Si(s) 0.26 1.19 -0.45; Si(s) 3.20 0.16 0.26; Si(s) -0.57 -2.77 0.13; Si(s) 0.10 -5.42 -0.36; Si(s) 2.76 -5.95 0.10"}}, "doubts": ["Some of these results are doubtful; see the notes after them."], "notes_on_the_results": {"doubts": ["cyclo[CH(SiCl)CHCHCHCH]* moves an atom of the slab by 0.77 Å, so it doesn't simply lie on the face as that was cut.", "(Cp)* moves an atom of the slab by 1.29 Å, so it doesn't simply lie on the face as that was cut.", "SiCl* moves distant atoms of the slab by up to 0.44 Å, so its energy may include a change of the face itself.", "The minimum just after the top lies 0.23 eV below the products apart, so the way back from there is that much higher."]}, "run_times": ["a search for a fragment's poses with the learned potential PET-MAD (96 atoms): 323 s on 16 vCPUs (AMD EPYC).", "a search for a step's saddles with the learned potential PET-MAD (96 atoms): 697 s on 16 vCPUs (AMD EPYC).", "rev-vdW-DF2 search for a saddle and its ends in our DFT code, with the learned potential PET-MAD choosing the steps, 2 runs (96 atoms): 110 to 946 s each on 16 vCPUs (AMD EPYC).", "rev-vdW-DF2 relaxation of a slab in our DFT code (84 atoms): 23 s on 16 vCPUs (AMD EPYC).", "rev-vdW-DF2 single point on a slab in our DFT code, with a search for lower electronic states, 3 runs (84 to 96 atoms): 16 to 211 s each on 16 vCPUs (AMD EPYC).", "r²SCAN+rVV10 single point on a slab in our DFT code, with a search for lower electronic states, 2 runs (84 to 96 atoms): 92 to 168 s each on 16 vCPUs (AMD EPYC).", "optB88-vdW single point on a slab in our DFT code, with a search for lower electronic states, 2 runs (84 to 96 atoms): 29 to 67 s each on 16 vCPUs (AMD EPYC, Intel Xeon).", "RPBE single point on a slab in our DFT code, with a search for lower electronic states, 2 runs (84 to 96 atoms): 41 to 126 s each on 16 vCPUs (AMD EPYC, Intel Xeon).", "searches for saddles and their ends with a learned potential, and not DFT (96 atoms): 11 s on one shared H100.", "rev-vdW-DF2 force constants of an adsorbate by finite differences in our DFT code, 2 runs (96 atoms): 461 to 634 s each on 16 vCPUs (AMD EPYC, Intel Xeon)."]}